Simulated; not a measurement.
{"formula": "Li3Ti3VO8", "space_group": "C2/m", "property": "relaxed structure and formation energy", "method": {"name": "r²SCAN+U (U = 1.4 eV on Ti and 1 eV on V)", "program": "dft", "known_error": "On oxides and halides with a U in our tests, it missed measured formation enthalpies by 0.03 eV per atom and volumes by 1% on average. Its competing phases and elements may have used any of our builds. Put on one zero, their energies agreed within 0.13 meV per atom in nine of ten, but about one magnetic run in fifty ended in another state."}, "notes": ["A learned potential took the relaxation's first steps, and DFT finished it. No distortion of lower symmetry was looked for, except any that an order of spins or orbitals brings, so the crystal may be unstable against one.", "The hull is built from a list of measured and predicted phases of these elements, in the same method. Most of those were relaxed by a learned potential and then loosely by DFT, which in a few left the potential's cell as it was.", "The energies of the metals with a U, and of O₂, F₂ and Cl₂, each have a shift that is fitted to measured formation enthalpies.", "A label such as Li1 counts that element's sites, in the structure's order.", "The formation energy is relative to bcc Li, Ti's fitted energy, V's fitted energy and O₂'s fitted energy.", "The relaxed crystal is itself among the listed phases, one from the Materials Project.", "Its gap is called direct or indirect in the zone of the magnetic cell, which is twice as large as the crystal's primitive cell and folds its bands.", "In our tests on oxides, the gap in r²SCAN with a U missed measured ones by 0.5 eV on average, and was about as often too wide as too narrow.", "r²SCAN+U can choose the wrong magnetic order, or give one to a crystal that really has none."], "caution": "Some of these results are doubtful; see the notes after them.", "values": {"formation_energy_eV_per_atom": -2.834, "energy_above_hull_meV_per_atom": 48, "band_gap_eV": 0.62, "gap_is_direct": false, "least_direct_gap_eV": 0.68, "density_g_per_cm3": 3.84, "volume_Å3_per_atom": 9.89, "magnetic_order": "antiferromagnetic", "kind_of_order_is_decided_in_this_method": true, "net_moment_μB_per_formula_unit": 0.0, "dimensions_of_bonding": 3, "is_polar": false, "nearest_neighbours_Å": {"Ti–O": 1.96, "Li–O": 2.1, "V–O": 2.1}, "neighbours": {"Li1": "6 O (2 at 2.10 and 4 at 2.13 Å) [LiO₆ octahedron, angles 81 to 99°]", "Li2": "6 O (2 at 2.16, 2 at 2.17 and 2 at 2.21 Å) [LiO₆ octahedron, angles 82 to 98°]", "Ti1": "6 O at 1.96 Å [TiO₆ octahedron, angles 86 to 94°]", "Ti2": "6 O (2 at 1.99, 2 at 2.04 and 2 at 2.06 Å) [TiO₆ octahedron, angles 82 to 98°]", "V": "6 O at 2.10 Å [VO₆ octahedron, angles 82 to 98°]", "O1": "3 Ti (1 at 1.96 and 2 at 2.06 Å) and 2 Li at 2.16 Å", "O2": "2 Ti at 2.04 Å, 1 V at 2.10 Å and 3 Li (1 at 2.10 and 2 at 2.17 Å)", "O3": "2 Ti at 1.96 and 1.99 Å, 1 V at 2.10 Å and 2 Li at 2.13 and 2.21 Å"}, "shortest_distances_of_other_pairs_Å": {"Li–Li": 2.96, "Ti–Ti": 2.96, "Ti–V": 2.96, "Li–Ti": 2.97, "Li–V": 2.97}, "lowest_mixture_of_other_formulas": [{"formula": "Li2TiO3", "space_group": "C2/c", "share_of_atoms": 0.6, "formation_energy_eV_per_atom": -2.877, "structure_is_from": "the Materials Project"}, {"formula": "TiVO3", "space_group": "R-3", "share_of_atoms": 0.278, "formation_energy_eV_per_atom": -2.905, "structure_is_from": "the Materials Project"}, {"formula": "Ti2O3", "space_group": "Immm", "share_of_atoms": 0.111, "formation_energy_eV_per_atom": -3.146, "structure_is_from": "OQMD"}, {"formula": "V", "share_of_atoms": 0.011}], "energy_above_that_mixture_meV_per_atom": 48}, "structure": {"cell": {"a": 10.265, "b": 5.924, "c": 5.983, "beta": 125.33}, "sites": [["Li", "2a", 0, 0, 0], ["Li", "4e", 0.25, 0.25, 0], ["Ti", "2c", 0, 0, 0.5], ["Ti", "4f", 0.25, 0.25, 0.5], ["V", "2d", 0, 0.5, 0.5], ["O", "4i", 0.2343, 0, 0.7219], ["O", "4i", 0.25, 0, 0.2662], ["O", "8j", 0.0128, 0.234, 0.2825]], "relaxed_in": "r²SCAN+U (U = 1.4 eV on Ti and 1 eV on V)", "before_relaxation": {"source": "a calculated one from the Materials Project", "space_group": "C2/m", "cell": {"a": 10.285, "b": 5.968, "c": 6.052, "beta": 124.8}, "sites": [["Li", "2a", 0, 0, 0], ["Li", "4e", 0.25, 0.25, 0], ["Ti", "2c", 0, 0, 0.5], ["Ti", "4f", 0.25, 0.25, 0.5], ["V", "2d", 0, 0.5, 0.5], ["O", "4i", 0.2368, 0, 0.72], ["O", "4i", 0.2492, 0, 0.2676], ["O", "8j", 0.0129, 0.234, 0.281]]}}, "notes_on_the_results": {"notes": ["Through its 6 O, Li1 shares edges with 4 Li and 6 Ti, and corners with 6 V. Through its 6 O, Li2 shares edges with 4 Li, 4 Ti and 2 V, and corners with 6 Ti. Through its 6 O, Ti1 shares edges with 6 Li, 4 Ti and 2 V. Through its 6 O, Ti2 shares edges with 4 Li, 4 Ti and 2 V, and corners with 6 Li. Through its 6 O, V shares edges with 4 Li and 6 Ti, and corners with 6 Li.", "Another structure of this formula, one from the Materials Project in space group C2/m too but with its atoms arranged differently, lies 21 meV per atom above the crystal.", "The lowest calculated mixture of competing phases rests on the fitted energy of V, with which that metal's compounds are usually off by 0.1 eV for each of its atoms, and seldom by over 0.3. Alloys and other metal-rich compounds of V are left out in r²SCAN+U, and one of them might lower the mixture.", "In its magnetic order, a distortion strains the crystal by up to 0.2% and shifts atoms by up to 0.07 Å, which is averaged out in the structure that is given. Before that averaging, half of Ti2 has 6 O at 1.99 to 2.09 Å and half has 6 O at 1.98 to 2.07 Å.", "Occupations of the d shells' natural orbitals, out of 1 for each spin, with U = 1.4 eV on Ti and 1 eV on V: Ti1, majority 0.30 × 2, 0.20, 0.18, 0.16 and minority 0.30 × 2, 0.19, 0.17, 0.16; half of Ti2, majority 0.78, 0.26, 0.22, 0.17, 0.13 and minority 0.24, 0.21, 0.14, 0.12, 0.09; half of Ti2, majority 0.34, 0.29, 0.27, 0.22, 0.17 and minority 0.28, 0.26, 0.15, 0.14 × 2; V, majority 0.93, 0.91, 0.86, 0.19 × 2 and minority 0.16 × 2, 0.06 × 2, 0.05."]}, "run_times": {"relaxation_and_ground_state": ["The learned potential PET-OMat, first guess at the structure, which DFT may not use (15 atoms): 8 s on 4 vCPUs (Intel Xeon).", "r²SCAN+U single point, 3 runs (15 atoms): from 19 s (4×4×4 k-mesh, spin-polarised) to 23 s (192 k-points, light settings) on 4 vCPUs (Intel Xeon), summing to 65 s.", "r²SCAN+U single point, 21 runs (spin-polarised): from 9 s (15 atoms, 6×6×6 k-mesh, light settings) to 2.2 min (30 atoms, 108 k-points, light settings) on 16 vCPUs (Intel Xeon), summing to 19 min.", "r²SCAN+U search for the lowest filling of the orbitals (15 atoms, 16 k-points, spin-polarised, light settings): 72 s on 4 vCPUs (Intel Xeon).", "r²SCAN+U relaxation, 4 runs (spin-polarised): from 26 s (15 atoms, 294 k-points, 6 steps) to 3.5 min (30 atoms, 64 k-points, 14 steps) on 16 vCPUs (Intel Xeon), summing to 8.3 min.", "r²SCAN+U single point with band energies, 3 runs (30 atoms, 140 k-points, spin-polarised): from 59 s (bands at 15 k-points) to 4.4 min (bands at 243 k-points) on 16 vCPUs (Intel Xeon), summing to 6.6 min.", "Together these used 9.2 vCPU-hours."]}}